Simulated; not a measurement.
{"formula": "CuInTe2", "space_group": "I-42d", "property": "a calculation that gave no result", "of": "the gap in a hybrid whose share of exact exchange follows the crystal's screening", "method": {"name": "a dielectric-dependent hybrid, starting from the crystal as relaxed in r²SCAN+rVV10", "program": "dft", "in_general": "DD-r²SCANH is r²SCAN with a share 1/ε∞ of exact exchange at every range. Elements beyond Ni bring spin–orbit coupling, except beside some lanthanides. Zero-point motion, narrowing wide gaps by up to 1 eV, is omitted. Allowing for both, over 39 solids (Riemelmoser et al., 2026, Nat. Commun. 17, 8323) its mean error was 0.1 eV for gaps under 4.5 eV and 0.4 above. HSE06 rivals it only below 2 eV. The DFT code gives the permittivity and the levels, and our own scripts find the band edges among them."}, "notes": ["Its times may leave out other runs that it had begun."], "structure": {"cell": {"a": 6.199, "c": 12.415}, "sites": [["Cu", "4a", 0, 0, 0], ["In", "4b", 0, 0, 0.5], ["Te", "8d", 0.2156, 0.25, 0.125]], "relaxed_in": "r²SCAN+rVV10", "starting_structure": "a measured one from the Crystallography Open Database"}, "notes_on_the_results": {"notes": ["The permittivity in r²SCAN didn't converge, so there is no share of exact exchange to take from it. Its last run gave 11.8 on average, which can't be trusted."]}, "run_times": {"this_calculation": ["r²SCAN DFPT permittivity and Born charges with their ground state (8 atoms, 144 k-points, 1,152-point k-mesh for the field's response in a reduced basis): 4.0 min on 16 vCPUs (Intel Xeon).", "r²SCAN DFPT permittivity and Born charges with their ground state (8 atoms, 800 k-points, 1,600-point k-mesh for the field's response in a reduced basis): 13 min on 32 vCPUs (AMD EPYC).", "Together these used 8.2 vCPU-hours."]}}